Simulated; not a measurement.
{"formula": "Ba2Sn2As2P", "space_group": "C2/m", "property": "relaxed structure and formation energy", "method": {"name": "r²SCAN+rVV10", "program": "dft"}, "notes": ["A learned potential took the relaxation's first steps, and DFT finished it. No distortion of lower symmetry was looked for, except any that an order of spins or orbitals brings, so the crystal may be unstable against one.", "The values with spin–orbit coupling rest on a further run, with no atom moved. All the others leave it out.", "The hull is built from a list of measured and predicted phases of these elements, in the same method. Most of those were relaxed by a learned potential and then loosely by DFT, which in a few left the potential's cell as it was.", "The states at the Fermi level are averaged over about 0.1 eV.", "Our list of phases has no other structure of this formula, so none was compared."], "structure": {"cell": {"a": 12.78, "b": 4.038, "c": 9.207, "beta": 119.86}, "sites": [["Ba", "4i", 0.4498, 0, 0.6969], ["Sn", "4i", 0.2301, 0, 0.1265], ["As", "4i", 0.1732, 0, 0.6495], ["P", "2a", 0, 0, 0]], "relaxed_in": "r²SCAN+rVV10", "before_relaxation": {"source": "a calculated one from the Alexandria database", "space_group": "C2/m", "cell": {"a": 13.052, "b": 4.122, "c": 9.297, "beta": 120.45}, "sites": [["Ba", "4i", 0.4483, 0, 0.6994], ["Sn", "4i", 0.2299, 0, 0.1278], ["As", "4i", 0.1708, 0, 0.6469], ["P", "2a", 0, 0, 0]]}}, "values": {"formation_energy_eV_per_atom": -0.797, "energy_above_hull_meV_per_atom": 81, "cohesive_energy_eV_per_atom": 3.8, "band_gap_eV": 0.0, "states_at_fermi_level_per_eV_per_atom": 0.17, "unenhanced_sommerfeld_coefficient_mJ_per_K2_per_mol_of_atoms": 0.4, "density_g_per_cm3": 5.59, "volume_Å3_per_atom": 29.43, "magnetic_order": "none", "formation_energy_with_spin_orbit_eV_per_atom": -0.796, "band_gap_with_spin_orbit_eV": 0.0, "states_at_fermi_level_with_spin_orbit_per_eV_per_atom": 0.17, "dimensions_of_bonding": 3, "is_polar": false, "nearest_neighbours_Å": {"Sn–P": 2.57, "Sn–As": 2.71, "Ba–P": 3.24}, "neighbours": {"Ba": "2 P at 3.24 Å, 5 As (1 at 3.34, 2 at 3.42 and 2 at 3.70 Å) and 1 Sn at 3.57 Å", "Sn": "1 P at 2.57 Å, 2 As at 2.71 Å and 2 Sn at 3.31 Å [SnPAs₂, with angles of 97 and 109°]", "As": "2 Sn at 2.71 Å (97° apart) and 5 Ba (1 at 3.34, 2 at 3.42 and 2 at 3.70 Å)", "P": "2 Sn at 2.57 Å (180° apart) and 4 Ba at 3.24 Å"}, "lowest_mixture_of_other_formulas": [{"formula": "Ba3Sn2As4", "space_group": "P2_1/c", "share_of_atoms": 0.643, "formation_energy_eV_per_atom": -1.022, "structure_is_from": "the Materials Project"}, {"formula": "Ba3Sn2P4", "space_group": "P2_1/c", "share_of_atoms": 0.129, "formation_energy_eV_per_atom": -0.964, "structure_is_from": "the Materials Project"}, {"formula": "BaP3", "space_group": "C2/m", "share_of_atoms": 0.114, "formation_energy_eV_per_atom": -0.849, "structure_is_from": "the Materials Project"}, {"formula": "Sn", "share_of_atoms": 0.114}], "energy_above_that_mixture_meV_per_atom": 81}, "notes_on_the_results": {"notes": ["Through its 5 As and 2 P, Ba shares faces with 3 Ba, edges with 5 Ba and 4 Sn, and corners with 6 Ba and 6 Sn. Through its 2 As and 1 P, Sn shares edges with 4 Ba, and corners with 6 Ba and 3 Sn (Sn–As/P–Sn 97 to 180°).", "The formation energy is relative to bcc Ba, grey Sn, grey As and black P (measured enthalpies usually start from red P or else from white P, which lies higher).", "No moments survive from a start with parallel spins."], "on_the_method": {"known_error": "On compounds with a large volume per atom in our tests, it missed measured formation enthalpies by 0.06 eV per atom and volumes by 1.7% on average. Its competing phases and elements may have used any of our builds. Put on one zero, their energies agreed within 0.13 meV per atom in nine of ten, but about one magnetic run in fifty ended in another state."}}, "run_times": {"relaxation_and_ground_state": ["The learned potential PET-MAD, first guess at the structure, which DFT may not use (7 atoms): 8 s on 4 vCPUs (Intel Xeon).", "r²SCAN+rVV10 single point, 2 runs (7 atoms): 15 s (144 k-points, light settings) and 18 s (48 k-points, spin-polarised) on 4 vCPUs (Intel Xeon).", "r²SCAN+rVV10 single point, 2 runs (7 atoms): 7 s (144 k-points, spin-polarised, light settings) and 9 s (432 k-points) on 16 vCPUs (Intel Xeon).", "r²SCAN+rVV10 relaxation (7 atoms, 200 k-points, 6 steps): 8 s on 16 vCPUs (Intel Xeon).", "r²SCAN+rVV10 single point with band energies (7 atoms, 240 k-points, bands at 315 k-points): 13 s on 16 vCPUs (Intel Xeon).", "r²SCAN+rVV10 single point with density of states (7 atoms, 108 k-points, 864-point k-mesh for the density of states): 8 s on 16 vCPUs (Intel Xeon).", "r²SCAN+rVV10+SOC single point with density of states (7 atoms, 108 k-points, 864-point k-mesh for the density of states): 53 s on 16 vCPUs (Intel Xeon).", "Together these used 29 vCPU-minutes."]}}